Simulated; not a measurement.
{"title": "CCl₄ breaking its C–Cl bond, on bare amorphous Al₂O₃", "sort": "an etchant's dissociation", "process": "chemical etching, by neutral molecules or atoms in a vacuum, with no ions, light or solvent", "equation": "the surface + CCl₄(g) → CCl₃ (near the surface, with no covalent bond to it) + Cl (on 1 Al), with the surface's Al63–O77 formed, where the CCl₃ is held as a cation, with a Bader charge of +0.7", "notation": "A star marks an atom that is bound to the rest of the solid, a dot a dangling bond, and (g) one molecule or atom in the gas.", "surface": "bare amorphous Al₂O₃.", "molecules": ["CCl₄, carbon tetrachloride"], "series": [{"series": "A molecule breaks one of its bonds on a bare surface (the surface: bare amorphous Al₂O₃)", "what_changes": "the etchant", "here": "CCl₄"}, {"series": "A molecule breaks one of its bonds on a bare surface (the etchant: CCl₄)", "what_changes": "the surface and its site", "here": "bare amorphous Al₂O₃"}], "method": {"slab": "The slab was cut from a glass that the learned potential PET-MAD-S 1.6 quenched from the melt, and that r²SCAN+rVV10 relaxed to zero stress. Its lower part is held, and carries three split water molecules. That potential placed the water, and annealed the slab, and r²SCAN+rVV10 then chose among several forms. For this record DFT relaxed all but the 52 held atoms of the slab's 99 (Al₃₆H₆O₅₇), in a periodic cell of 10.36 by 10.70 Å at 90° (1.11 nm²) that is 27.5 Å high. The cell's sides and the held atoms' places were set beforehand, with our DFT code, another plane-wave PAW code.", "dft": "Plane-wave PAW DFT in VASP 6.6.1, with a cutoff of 500 eV, the Γ point alone, Gaussian smearing of 0.01 eV and a dipole correction. Each gas is one molecule in a box, at the same cutoff. The PAW datasets are VASP's Al, C_GW_new, Cl_h, H_GW and O_GW_new, whose projectors are applied in real space on slabs. Structures were converged on r²SCAN+rVV10's own forces, to 0.03 eV/Å unless a doubt says otherwise, by our optimiser, in which a learned potential only chooses the next point. Each energy is then a single point from a fresh start, with its total moment held at a whole number. Where a closed shell on a slab had orbitals that polarise easily, or a narrow gap, a start with opposed moments was tried too, and a triplet if that won, if the gap was narrow or, in r²SCAN+rVV10, if one atom had filled and empty levels close together. A molecule with a small gap was tried at other total moments. Other methods began from r²SCAN+rVV10's moments, and on a slab kept an open shell's total. The lowest state is given, and that search can miss a lower one. The values in HSE06-D3(BJ), rev-vdW-DF2 and RPBE are such single points on r²SCAN+rVV10's structures, and not those methods' own minima or saddles. RPBE has no dispersion term, so can put a state that dispersion binds, as it does a large adsorbed molecule, far too high. Short launches in RPBE start each run, seed its spins, and print the charges of r²SCAN+rVV10's orbitals, which they then hold still. Their energies and forces, of which VASP can warn, aren't used. HSE06's exact exchange is on VASP's coarser grid (PRECFOCK = Fast), which by an estimate puts about 1% of such cases off by 0.02 to 0.05 eV, or over 10% of a small value.", "search": "Paths were searched with the potential PET-MAD (PET-MAD-S 1.6, learned from r²SCAN without spin), with D3(BJ) added. From 16 choices of reacting atoms it relaxed 142 poses with the bonds half made, tried to climb from 20 of them to saddles, and drove the bonds from 10 other starts, and found 23 paths, repeats included. 7 of the lowest paths were then tried in DFT. The record gives one that runs downhill from the gas if there is one, and otherwise the lowest, preferring those without side reactions. Each saddle has a negative curvature in DFT, and was followed down on both sides. A lower path, or another reaction altogether, may exist. Any barrier between the gas and the path's start wasn't searched for in DFT. Beside those counts, a second search from 32 new starts, with another learned potential, offered DFT two further paths. The lowest product was sought from poses of the whole gas, and then by 201 relaxations in another learned potential, with the fragments set down at random sites or as in like cases' products. DFT relaxed 5 of the forms that those searches gave. The times that are listed leave out those searches' runs on the potentials.", "zero_point_terms": "They are harmonic, from the vibrations of 11 atoms at and around the reacting bonds, with all the others held. DFT's are from central differences of 0.03 Å, which soften the turning of an X–H, so that a free H₂'s or HF's reads up to about 200i cm⁻¹. "}, "known_errors": ["This sort of step hasn't been checked against measurements. Where 17 saddles from the same search were set against experiments, mostly for small molecules on silicon and metals, r²SCAN+rVV10's energy from the gas was off by 0.38 eV on average (70% of their mean size), and too low in 16. These checks, and any counts of repeated searches, are from calculations in our DFT code, another code. The quickest 26 of 28 steps that were searched afresh in both codes had the same sort of outcome, though in one a search found only a part of the path. Their r²SCAN+rVV10 barriers and other energies differed by a mean 0.018 eV (under 2%), and by at most 0.05 eV but for two reaction energies (0.13 and 0.28 eV), whose searches probably found different products. The other 2 weren't compared.", "In a random 44 steps with a whole barrier, a harder search from another seed moved that by a mean 0.04 eV (3%), and lowered no highest saddle by over 0.05 eV, but in two it found only a barrier 0.3 or 0.5 eV (5 or 48%) higher. Of eight with a partial or stray path, it lowered one by 1.05 eV (75% of those barriers' mean). Of 11 with no barrier, it gave a saddle in one. ", "Energies are electronic ones, extrapolated to no smearing, with no zero-point, thermal or entropy terms and no spin–orbit coupling. They hold for this slab and coverage, and the slab's size wasn't varied for this case.", "The usual search tries only some starts, at nearby pairs of sites, so for a dissociation it can miss a much easier route, such as an attack from another side or by a farther atom."], "doubts": ["This is one patch of 1.1 nm² of one glass, whose sites differ from each other and from other patches'."], "reacting_bonds": {"mechanism_searched": "One C–Cl bond parts. The halves were drawn towards open atoms of the surface, but are free to end anywhere, or to part further.", "site_and_mechanism": "with Cl drawn to Al and C to O", "bonds_to_break": ["Cl101–C100"], "pairs_that_the_search_drew_together": ["Al75–Cl101", "O77–C100"]}, "outcome": "One saddle was found on the path. The lowest product found with no other bond of the gas parted is CCl₃ (on 1 Al and 1 O) + Cl (on 1 Al).", "values": [{"quantity": "barrier", "definition": "The energy of the saddle less that of the adsorbed complex. The path itself starts 0.07 eV above the latter, and no barrier between those two was calculated.", "eV": {"r²SCAN+rVV10": 0.3, "HSE06-D3(BJ)": 0.5, "rev-vdW-DF2": 0.26, "RPBE": 0.43}, "agreement": "The slab's 3 methods with dispersion span 0.24 eV, or 80% of r²SCAN+rVV10's value.", "zero_point_term_to_add_eV": {"r²SCAN+rVV10": -0.01}}, {"quantity": "saddle's energy from the gas", "definition": "The energy of the saddle less that of the reactants apart. It's negative where the saddle lies below the gas's level.", "eV": {"r²SCAN+rVV10": -0.38, "HSE06-D3(BJ)": -0.23, "rev-vdW-DF2": -0.38, "RPBE": 0.7}, "agreement": "The slab's 3 methods with dispersion agree on the sign, and span 0.15 eV, or 39% of r²SCAN+rVV10's value. RPBE, without dispersion, has the opposite sign to r²SCAN+rVV10.", "zero_point_term_to_add_eV": {"r²SCAN+rVV10": 0.01}}, {"quantity": "reverse barrier", "definition": "The energy of the saddle less that of the path's end.", "eV": {"r²SCAN+rVV10": 0.16, "HSE06-D3(BJ)": 0.18, "rev-vdW-DF2": 0.11, "RPBE": -0.03}, "agreement": "The slab's 3 methods with dispersion span 0.07 eV, or 44% of r²SCAN+rVV10's value.", "zero_point_term_to_add_eV": {"r²SCAN+rVV10": -0.02}}, {"quantity": "largest rise", "definition": "Each method's own largest rise from one state to a later one, between the reactants and the products, among the states that it calculated. In r²SCAN+rVV10 it's from the adsorbed complex to the saddle.", "eV": {"r²SCAN+rVV10": 0.3, "HSE06-D3(BJ)": 0.5, "rev-vdW-DF2": 0.26, "RPBE": 0.73}, "agreement": "The slab's 3 methods with dispersion span 0.24 eV, or 80% of r²SCAN+rVV10's value.", "zero_point_term_to_add_eV": {"r²SCAN+rVV10": -0.01}}, {"quantity": "adsorption energy", "definition": "The energy of the adsorbed complex less that of the reactants apart. It's negative where the gas binds, before it reacts. Only places near the reacting sites were searched.", "eV": {"r²SCAN+rVV10": -0.68, "HSE06-D3(BJ)": -0.73, "rev-vdW-DF2": -0.63, "RPBE": 0.27}, "agreement": "The slab's 3 methods with dispersion agree on the sign, and span 0.10 eV, or 15% of r²SCAN+rVV10's value. RPBE, without dispersion, has the opposite sign to r²SCAN+rVV10.", "zero_point_term_to_add_eV": {"r²SCAN+rVV10": 0.02}}, {"quantity": "reaction energy", "definition": "The energy of the path's end less that of the reactants apart. It's negative where the step releases energy. The product is the minimum in which this path ends, and may not be the lowest.", "eV": {"r²SCAN+rVV10": -0.54, "HSE06-D3(BJ)": -0.41, "rev-vdW-DF2": -0.49, "RPBE": 0.73}, "agreement": "The slab's 3 methods with dispersion agree on the sign, and span 0.13 eV, or 24% of r²SCAN+rVV10's value. RPBE, without dispersion, has the opposite sign to r²SCAN+rVV10.", "zero_point_term_to_add_eV": {"r²SCAN+rVV10": 0.03}}, {"quantity": "reaction energy to the lowest product found", "definition": "The energy of the same bond's splitting, to the lowest product of a separate search over sites and conformers, which a learned potential proposed and DFT relaxed. No path to that product was calculated. This case's series take this value. In it C100 is bonded to O71, Cl103, Cl102 and Cl104; Cl101 is bonded to Al75. The lowest product also has O50–Al88, Al54–O67 and O56–Al88 formed, and O67–Al75 parted, which its energy includes.", "eV": {"r²SCAN+rVV10": -3.22, "HSE06-D3(BJ)": -3.23, "rev-vdW-DF2": -3.04, "RPBE": -1.96}, "agreement": "The slab's 3 methods with dispersion agree on the sign, and span 0.19 eV, or 6% of r²SCAN+rVV10's value. RPBE, without dispersion, has the same sign as r²SCAN+rVV10."}], "rate_constants": {"about": "log₁₀ of rates in s⁻¹ over one saddle at one site, by harmonic transition-state theory. Each takes its method's energies, and r²SCAN+rVV10's quantum vibrations of the atoms that the zero-point terms cover, with those under 50 cm⁻¹ raised to that. The spread is that of the methods with dispersion. It isn't the whole error, since tunnelling, other paths, anharmonic motion and the other atoms' entropy are left out. None is given where a barrier is too low for the theory, or from a molecule that the method binds by under 3kT. They haven't been checked against measurements, and aren't rates of growth or etching.", "tables": [{"of": "From the gas over the saddle. It's for a free site and an ideal gas at 1 Torr, and holds while adsorbed molecules mostly desorb again. None is given where they would mostly fill the site.", "rates": [{"celsius": 250, "log10_per_second": {"r²SCAN+rVV10": 4.4, "HSE06-D3(BJ)": 2.9, "rev-vdW-DF2": 4.3, "RPBE": -6.0}, "spread_in_decades": 1.5}, {"celsius": 600, "log10_per_second": {"r²SCAN+rVV10": 3.3, "HSE06-D3(BJ)": 2.4, "rev-vdW-DF2": 3.3, "RPBE": -2.9}, "spread_in_decades": 0.9}]}, {"of": "From the adsorbed complex over the saddle. The molecule can desorb instead, so this doesn't rank gases by how readily they react.", "rates": [{"celsius": 25, "log10_per_second": {"r²SCAN+rVV10": 7.3, "HSE06-D3(BJ)": 4.0, "rev-vdW-DF2": 8.1, "RPBE": null}, "spread_in_decades": 4.1}, {"celsius": 250, "log10_per_second": {"r²SCAN+rVV10": 9.6, "HSE06-D3(BJ)": 7.6, "rev-vdW-DF2": 10.0, "RPBE": null}, "spread_in_decades": 2.4}, {"celsius": 600, "log10_per_second": {"r²SCAN+rVV10": 10.7, "HSE06-D3(BJ)": 9.6, "rev-vdW-DF2": 11.0, "RPBE": null}, "spread_in_decades": 1.4}]}, {"of": "Backwards from the path's end over the saddle.", "rates": [{"celsius": 25, "log10_per_second": {"r²SCAN+rVV10": 9.6, "HSE06-D3(BJ)": 9.3, "rev-vdW-DF2": 10.5, "RPBE": null}, "spread_in_decades": 1.2}, {"celsius": 250, "log10_per_second": {"r²SCAN+rVV10": 10.7, "HSE06-D3(BJ)": 10.5, "rev-vdW-DF2": 11.2, "RPBE": null}, "spread_in_decades": 0.7}, {"celsius": 600, "log10_per_second": {"r²SCAN+rVV10": 11.3, "HSE06-D3(BJ)": 11.2, "rev-vdW-DF2": 11.6, "RPBE": null}, "spread_in_decades": 0.4}]}]}, "states": {"about": "All of these are r²SCAN+rVV10's, unless a key names another method. An atom's number is its place in the cell, and a bonded neighbour is any atom within about 1.3 times the sum of the covalent radii, which at a saddle can be a mere contact. Energies count from the surface before the step, with any arriving gas far away. An imaginary wavenumber is from DFT's curvature along a direction that the optimiser's model gave, so its size is roughly a lower limit. A slab's gap and edges are those of the whole thin slab at its k-points, surface states and underside included, so they aren't the material's own. Where a molecule has no bound empty level, its LUMO is a state of its box. The dipole is the whole cell's, and is positive where its positive end is on top. Bader's charges are from VASP's smooth valence density, in basins that critic2 found, and in tests lay up to 0.23 e from those of our DFT code (about 6% of Si's, and 10% of H's). ", "in_order": [{"state": "the surface before the step", "is": "a minimum", "bonded_neighbours_Å": {"Al75": "O77 1.69, O90 1.70, O79 1.79, O67 1.87", "O77": "Al84 1.68, Al75 1.69"}, "bader_charges_e": {"Al75": 2.47, "O77": -1.62}, "gap_eV": {"r²SCAN+rVV10": 4.3, "HSE06-D3(BJ)": 5.36}, "band_edges_from_the_vacuum_eV": {"r²SCAN+rVV10": {"highest_filled": -7.2, "lowest_empty": -2.9}, "HSE06-D3(BJ)": {"highest_filled": -8.05, "lowest_empty": -2.69}}, "dipole_e_Å": -0.66}, {"state": "the arriving gas", "is": "a molecule of CCl₄", "lengths_Å": {"Cl101–C100": 1.77}, "bonded_neighbours_Å": {"C100": "Cl104 1.77, Cl103 1.77, Cl101 1.77, Cl102 1.77", "Cl101": "C100 1.77"}, "bader_charges_e": {"C100": 0.5, "Cl101": -0.12}, "homo_lumo_gap_eV": {"r²SCAN+rVV10": 5.34, "HSE06-D3(BJ)": 6.58}}, {"state": "the adsorbed complex", "is": "a minimum off the path, the lowest that was found with the gas whole, which may lie at another site", "energy_eV": -0.68, "lengths_Å": {"Cl101–C100": 1.77, "Cl104–Al75": 2.78, "Cl101–Al75": 3.28}, "bonded_neighbours_Å": {"Al75": "O90 1.71, O77 1.76, O79 1.80, O67 1.87, Cl104 2.78", "C100": "Cl103 1.75, Cl102 1.76, Cl101 1.77, Cl104 1.84", "Cl101": "C100 1.77", "Cl104": "C100 1.84, Al75 2.78"}, "bader_charges_e": {"Al75": 2.47, "C100": 0.48, "Cl101": -0.1, "Cl104": -0.22, "sum over the atoms from the gas": 0.01}, "gap_eV": {"r²SCAN+rVV10": 3.36, "HSE06-D3(BJ)": 4.78}, "dipole_e_Å": -0.23, "other_bonds_since_the_reactants": "Al63–O77 and Al75–Cl104 formed"}, {"state": "the path's start", "is": "a minimum", "energy_eV": -0.61, "lengths_Å": {"Cl101–C100": 1.81, "Al75–Cl101": 3.09, "O77–C100": 3.63}, "other_bonds_since_the_reactants": "Al63–O77 formed"}, {"state": "the saddle", "is": "a saddle", "energy_eV": -0.38, "lengths_Å": {"Cl101–C100": 2.55, "Al75–Cl101": 2.29, "O77–C100": 3.57}, "bonded_neighbours_Å": {"Al75": "O90 1.73, O77 1.79, O79 1.82, O67 2.03, Cl101 2.29", "O77": "Al84 1.70, Al75 1.79, Al63 1.98", "C100": "Cl103 1.67, Cl102 1.68, Cl104 1.69", "Cl101": "Al75 2.29"}, "bader_charges_e": {"Al75": 2.48, "O77": -1.65, "C100": 0.4, "Cl101": -0.64, "sum over the atoms from the gas": -0.03}, "gap_eV": {"r²SCAN+rVV10": 1.27, "HSE06-D3(BJ)": 2.36}, "dipole_e_Å": -0.03, "other_bonds_since_the_reactants": "Al63–O77 formed"}, {"state": "the path's end", "is": "a minimum", "energy_eV": -0.54, "lengths_Å": {"Cl101–C100": 4.11, "Al75–Cl101": 2.23, "O77–C100": 3.33}, "bonded_neighbours_Å": {"Al75": "O90 1.74, O77 1.82, O79 1.89, O67 1.91, Cl101 2.23", "O77": "Al84 1.72, Al75 1.82, Al63 1.94", "C100": "Cl103 1.65, Cl104 1.66, Cl102 1.66", "Cl101": "Al75 2.23"}, "bader_charges_e": {"Al75": 2.48, "O77": -1.66, "C100": 0.35, "Cl101": -0.8, "sum over the atoms from the gas": -0.06}, "gap_eV": {"r²SCAN+rVV10": 0.83, "HSE06-D3(BJ)": 1.83}, "dipole_e_Å": 0.08, "other_bonds_since_the_reactants": "Al63–O77 formed"}]}, "structures": {"about": "Positions in Å of the reacting groups and the atoms that hold them, with the vacuum along +z. The minima and saddles are r²SCAN+rVV10's. The slab is periodic in its plane, so two bonded atoms may be printed a cell apart.", "the path's start": "Al63 10.84 1.29 13.65; O67 7.56 2.72 13.47; Al75 8.82 2.63 14.86; O77 9.08 0.92 14.83; O79 10.41 2.95 14.12; Al84 7.96 -0.09 14.03; O90 8.70 4.24 15.39; C100 11.05 1.38 17.85; Cl101 9.35 2.02 17.84; Cl102 12.05 2.48 16.89; Cl103 11.11 -0.22 17.13; Cl104 11.59 1.33 19.53", "the saddle": "Al63 10.79 1.28 13.65; O67 7.56 2.66 13.55; Al75 8.87 2.58 15.10; O77 9.19 0.86 14.73; O79 10.42 2.93 14.21; Al84 7.97 -0.08 13.99; O90 8.69 4.29 15.32; C100 11.20 1.20 17.65; Cl101 8.82 2.07 17.34; Cl102 12.02 2.40 16.82; Cl103 11.12 -0.30 16.93; Cl104 11.14 1.29 19.34", "the path's end": "Al63 10.76 1.28 13.65; O67 7.54 2.70 13.49; Al75 8.69 2.60 15.02; O77 9.22 0.87 14.76; O79 10.37 2.93 14.21; Al84 7.96 -0.07 14.06; O90 8.74 4.30 15.36; C100 11.25 1.19 17.39; Cl101 7.28 1.98 16.64; Cl102 12.19 2.36 16.69; Cl103 11.45 -0.38 16.93; Cl104 10.00 1.62 18.38"}, "run_times": ["search for the step's paths with the learned potential PET-MAD and D3(BJ) (104 atoms): 5,026 s on 16 vCPUs (AMD EPYC).", "starts for a second search with the learned potential PET-MAD and D3(BJ) (104 atoms): 340 s on 8 vCPUs (Intel Xeon).", "searches for saddles and their ends with a learned potential, and not DFT (104 atoms): 85 s on one shared H100.", "single points on a second search's paths with the learned potential PET-MAD and D3(BJ) (104 atoms): 91 s on 4 vCPUs (Intel Xeon).", "r²SCAN+rVV10 relaxation in VASP, with the learned potential PET-MAD choosing the steps, 9 runs (99 to 104 atoms): 161 to 844 s each on 32 vCPUs (AMD EPYC, Intel Xeon).", "r²SCAN+rVV10 single point in VASP, after a rough start in RPBE, 12 runs (99 to 104 atoms): 155 to 325 s each on 32 vCPUs (AMD EPYC, Intel Xeon).", "r²SCAN+rVV10 relaxation of a molecule in VASP, with the learned potential PET-MAD choosing the steps (5 atoms): 135 s on 8 vCPUs (AMD EPYC).", "r²SCAN+rVV10 single point of a molecule in VASP, after a rough start in RPBE (5 atoms): 155 s on 8 vCPUs (AMD EPYC).", "r²SCAN+rVV10 search for saddles and their ends in VASP, with the learned potential PET-MAD choosing the steps (104 atoms): 20,270 s on 32 vCPUs (AMD EPYC).", "rev-vdW-DF2 single point in VASP, after a rough start in RPBE, 5 runs (99 to 104 atoms): 136 to 193 s each on 16 vCPUs (AMD EPYC, Intel Xeon).", "RPBE single point in VASP, after a rough start in RPBE, 5 runs (99 to 104 atoms): 97 to 283 s each on 16 vCPUs (AMD EPYC, Intel Xeon).", "HSE06-D3(BJ) single point in VASP, after a rough start in RPBE, 5 runs (99 to 104 atoms): 257 to 429 s each on 32 vCPUs (AMD EPYC, Intel Xeon).", "rev-vdW-DF2 single point of a molecule in VASP, after a rough start in RPBE (5 atoms): 35 s on 8 vCPUs (AMD EPYC).", "RPBE single point of a molecule in VASP, after a rough start in RPBE (5 atoms): 22 s on 8 vCPUs (AMD EPYC).", "HSE06-D3(BJ) single point of a molecule in VASP, after a rough start in RPBE (5 atoms): 29 s on 8 vCPUs (AMD EPYC).", "r²SCAN+rVV10 force constants by finite differences in VASP, 4 runs (99 to 104 atoms): 1,789 to 4,525 s each on 32 vCPUs (AMD EPYC).", "r²SCAN+rVV10 force constants by finite differences in VASP (5 atoms): 765 s on 8 vCPUs (AMD EPYC)."]}